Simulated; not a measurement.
{"formula": "Y3Al5O12", "space_group": "Ia-3d", "property": "a dopant's or impurity's charge states, levels and formation energy", "of": {"defect": "interstitial Li"}, "series": ["Guests between the atoms in Y3Al5O12 (Ia-3d)", "Li between the atoms in different crystals"], "results": {"r²SCAN": {"method": {"name": "r²SCAN supercell at one k-point, searched from several starting structures in PBEsol, corrected for its size, and set against HSE06's band edges, with the energies of the states that are stable or nearly so from a larger supercell of 160 atoms", "program": "VASP 6.6.1 for the supercells and the alignment of the band edges, and our DFT code for the host's permittivities, gap in HSE06 and competing phases, with our own scripts for the search, the relaxations and the size correction", "known_error": "As it's run here, against 10 measured levels of interstitials (all in Si or Ge), this method was 0.08 eV off on average, or 7% of the gap (18% at worst), where guessing mid-gap is 27% off. Any that it didn't find in the gap (2) count as at its edge. That passed our mark. The tests of the method as it's run here weren't blind: the calculation, and our rules for which values count, were refined after results on those cases had been seen, though nothing was fitted to them. Formation energies were checked only for 8 interstitial 3d metals in Si, and were 0.43 eV (16%) from measured ones on average, and mostly too low.", "formation_energies": "They are VASP's, all lowered by 0.03 eV, which is our DFT code's difference from it on single points at a charge of +1, each with its own elements. That is because VASP's PAW files here are lighter."}, "values": {"host_band_gap_in_HSE06_eV": 6.25, "stable_charges": [1, 0], "further_charges_may_be_stable": true, "transition_levels": [{"charges": "+1/0", "above_valence_band_eV": null, "below_conduction_band_eV": null}], "formation_energy_with_fermi_level_at_valence_band_top_eV": {"+1": -2.55, "0": null}, "formation_energy_with_fermi_level_in_mid_gap_eV": 0.58, "growth_for_these_energies": {"favours_the_defect": "most", "chemical_potentials_from_elements_at_0_K_eV": {"Li": -0.6}, "in_equilibrium_with": ["solid YAl₂ from the Materials Project", "solid LiAlO₂ from the Materials Project", "solid YAlO₃ from the Materials Project"]}, "unpaired_electrons": {"+1": 0, "0": 1}}, "bader_charges": {"method": "Bader's partition of r²SCAN's density in our DFT code, on VASP's structures and spins, in units of e. They are usually much smaller than formal charges.", "by_the_cell's_charge": {"+1": {"guest": 0.86, "nearest_neighbours": [{"element": "Al", "count": 2, "mean_charge": 2.55, "in_the_perfect_crystal": 2.57}, {"element": "O", "count": 4, "mean_charge": -1.65, "in_the_perfect_crystal": -1.64}]}}}, "second_code": {"method": "Our DFT code repeated the stable states in r²SCAN as single points on VASP's structures and spins, with its own PAW files and its own energies of the elements. It then searched each for a lower electronic state, with the spin free and the atoms held. The structures, the band edges, any change in a larger supercell and any hydrogen-like estimate are taken from the first calculation, so those aren't checked. For a localised carrier only the closed shell at its structure was repeated, since its energy is taken from that.", "formation_energy_from_the_elements_in_mid_gap": {"VASP_eV": 0.0, "dft_eV": -0.03}, "search_by_charge": {"+1": "It found no state more than 0.05 eV lower."}}}, "HSE06": {"method": {"name": "HSE06 supercell at one k-point, with the atoms relaxed from where r²SCAN left them after a search in PBEsol, and corrected for its size, with r²SCAN's changes of energy in a larger supercell of 160 atoms", "program": "Our DFT code, after the semilocal runs in VASP 6.6.1, with our own scripts for the search, the relaxations and the size correction", "known_error": "As it's run here, against 9 measured levels of interstitials (all in Si or Ge), this method was 0.13 eV off on average, or 12% of the gap (28% at worst), where guessing mid-gap is 26% off. Any that it didn't find in the gap (2) count as at its edge. That missed our pass mark, since it lacked over a fifth of the levels. It gave no value for 1 more. The tests of the method as it's run here weren't blind: the calculation, and our rules for which values count, were refined after results on those cases had been seen, though nothing was fitted to them."}, "values": {"host_band_gap_eV": 6.28, "stable_charges": [1, 0], "further_charges_may_be_stable": true, "transition_levels": [{"charges": "+1/0", "above_valence_band_eV": 6.04, "below_conduction_band_eV": 0.25}], "capture_of_a_carrier": {"charge_before": 0, "captures": "hole", "zero_phonon_line_eV": 6.04, "relaxation_energy_eV": 1.0, "mean_phonon_energy_meV": 63, "huang_rhys_factor": 15.8, "classical_barrier_to_nonradiative_capture_eV": 6.38, "emission_peak_if_radiative_eV": 5.04, "emission_width_at_300_K_eV": 0.64}}}, "DD-RSH-CAM": {"method": {"name": "DD-RSH-CAM supercell at one k-point, with the atoms relaxed from where r²SCAN left them after a search in PBEsol, and corrected for its size, with r²SCAN's changes of energy in a larger supercell of 160 atoms", "program": "Our DFT code, after the semilocal runs in VASP 6.6.1, with our own scripts for the search, the relaxations and the size correction", "known_error": "As it's run here, against 9 measured levels of interstitials (all in Si or Ge), this method was 0.23 eV off on average, or 20% of the gap (54% at worst), and mostly too high, where guessing mid-gap is 26% off. Any that it didn't find in the gap (2) count as at its edge. That missed our pass mark, since it lacked over a fifth of the levels. It gave no value for 1 more. The tests of the method as it's run here weren't blind: the calculation, and our rules for which values count, were refined after results on those cases had been seen, though nothing was fitted to them."}, "values": {"host_band_gap_eV": 8.08, "stable_charges": [1, 0], "further_charges_may_be_stable": true, "transition_levels": [{"charges": "+1/0", "above_valence_band_eV": 7.32, "below_conduction_band_eV": 0.76}], "capture_of_a_carrier": {"charge_before": 0, "captures": "hole", "zero_phonon_line_eV": 7.32, "relaxation_energy_eV": 1.08, "mean_phonon_energy_meV": 65, "huang_rhys_factor": 16.7, "classical_barrier_to_nonradiative_capture_eV": 9.0, "emission_peak_if_radiative_eV": 6.24, "emission_width_at_300_K_eV": 0.68}}}}, "agreement": "The functionals r²SCAN, HSE06 and DD-RSH-CAM agree that this defect can turn positive (a donor level), and that it is stable at a charge of +1 and 0. A level counts here however deep it is, and needn't dope the crystal. Further charges may be stable in each. The one level that can be compared is (+1/0): HSE06 and DD-RSH-CAM put it 96% and 91% of the way up their gaps, and differ by 5% of the gap. Levels that aren't settled in r²SCAN are left out of this comparison, and may differ more. These results aren't independent: the hybrids start from r²SCAN's structures and spins, or from each other's, and try no other charge, and r²SCAN takes HSE06's band edges.", "formation_energy_from_the_elements_in_mid_gap": {"about": "The guest comes from its element at 0 K, and any atom that it replaces returns to its own, so no compound limits their chemical potentials. The Fermi level is in the middle of HSE06's gap, and each method has its own lowest charge there. The elements have r²SCAN's structures and magnetic orders in each method, but for weak moments and moves worth under 0.05 eV, and any change that r²SCAN found in a larger supercell is added in each. Unless it's noted otherwise, the r²SCAN and rev-vdW-DF2 values are VASP's, shifted by our DFT code's difference from it on single points in r²SCAN. The HSE06 value comes from the same code and supercells as its levels, with no dispersion forces. The rev-vdW-DF2 value comes from single points in VASP on r²SCAN's structures and spins, at each charge within 0.5 eV of the lowest in r²SCAN. HSE06's and rev-vdW-DF2's formation energies haven't been checked against measurements.", "r²SCAN": {"program": "VASP, shifted towards our DFT code", "charge": 1, "energy_eV": -0.03}, "HSE06": {"program": "our DFT code", "charge": 1, "energy_eV": 0.01, "by_charge_with_fermi_level_at_valence_band_top_eV": {"+1": -3.13, "0": 2.9}}, "rev-vdW-DF2": {"program": "VASP, shifted towards our DFT code", "charge": 1, "energy_eV": 0.04}, "agreement": {"on_the_sign": "too near zero to tell", "spread_eV": 0.07}}, "explaining_quantities": {"about": "These are for the first supercell, and the charges that came out stable, except those whose energy is only an estimate. Each functional relaxes from the last one's structure, and stops once it's predicted to gain under 8 meV more (16 in r²SCAN, after its first step), so distances may be a few hundredths of an Å off its own minimum, or still the last one's. One k-point can split bonds that should be equal, by as much as 6% for a soft centre in a narrow gap, and so a splitting of that size doesn't show a real distortion. A guest's move off its site may be false too. Orbitals are Kohn–Sham ones at the supercell's one k-point, which misses the band edges, and count from that functional's own valence-band top with no correction for the cell's charge, so they aren't transition levels. The nearest atoms needn't all be bonded.", "host_band_edges_on_r²SCAN's_structure_with_the_mean_potentials_aligned": {"r²SCAN": {"valence_band_top_eV": 0.0, "conduction_band_bottom_eV": 5.12}, "HSE06": {"valence_band_top_eV": -0.83, "conduction_band_bottom_eV": 5.42}}, "host_static_permittivity_in_r²SCAN_principal_values": [11.2, 11.2, 11.2], "r²SCAN": {"moments_and_shares": "within VASP's atomic spheres", "by_charge": {"+1": {"nearest_atoms_Å": {"O": [1.8, 1.82, 2.06, 2.14], "Al": [2.09, 2.11]}, "largest_move_of_a_host_atom_Å": 0.26, "the_cell's_moment_μB": 0, "highest_filled_orbital": {"eV": -0.11, "percent_on_the_guest": 0}, "lowest_empty_orbital": {"eV": 5.32, "percent_on_the_guest": 0}}, "0": {"is_settled": false, "nearest_atoms_Å": {"O": [1.8, 1.81, 2.07, 2.1], "Al": [2.11, 2.11]}, "largest_move_of_a_host_atom_Å": 0.27, "percent_of_the_trapped_carrier_on_the_guest": 0}}}, "HSE06": {"moments_and_shares": "Hirshfeld's and Voronoi's, in our DFT code", "by_charge": {"+1": {"nearest_atoms_Å": {"O": [1.8, 1.81, 2.06, 2.14], "Al": [2.1, 2.11]}, "largest_move_of_a_host_atom_Å": 0.27, "the_cell's_moment_μB": 0, "highest_filled_orbital": {"eV": -0.12, "percent_on_the_guest": 0}, "lowest_empty_orbital": {"eV": 6.5, "percent_on_the_guest": 0}}, "0": {"nearest_atoms_Å": {"O": [1.8, 1.81, 2.07, 2.1], "Al": [2.11, 2.11]}, "largest_move_of_a_host_atom_Å": 0.27, "the_cell's_moment_μB": 1, "moment_on_the_guest_μB": 0.01, "highest_filled_orbital": {"eV": 5.45, "percent_on_the_guest": 0}, "lowest_empty_orbital": {"eV": 6.53, "percent_on_the_guest": 0}}}}, "DD-RSH-CAM": {"moments_and_shares": "Hirshfeld's and Voronoi's, in our DFT code", "by_charge": {"+1": {"nearest_atoms_Å": {"O": [1.79, 1.81, 2.05, 2.12], "Al": [2.09, 2.1]}, "largest_move_of_a_host_atom_Å": 0.26, "the_cell's_moment_μB": 0, "highest_filled_orbital": {"eV": -0.12, "percent_on_the_guest": 0}, "lowest_empty_orbital": {"eV": 8.31, "percent_on_the_guest": 0}}, "0": {"nearest_atoms_Å": {"O": [1.8, 1.8, 2.06, 2.08], "Al": [2.1, 2.1]}, "largest_move_of_a_host_atom_Å": 0.26, "the_cell's_moment_μB": 1, "moment_on_the_guest_μB": 0.01, "highest_filled_orbital": {"eV": 6.16, "percent_on_the_guest": 0}, "lowest_empty_orbital": {"eV": 8.34, "percent_on_the_guest": 0}}}}}, "structure": {"host": {"relaxed_in": "r²SCAN", "relaxed_by": "our DFT code", "cell": {"a": 12.01}, "sites": [["Y", "24c", 0.125, 0, 0.25], ["Al", "16a", 0, 0, 0], ["Al", "24d", 0.375, 0, 0.25], ["O", "96h", 0.0307, 0.0504, 0.649]], "starting_structure": "a measured one from the Crystallography Open Database"}, "defect_in_r²SCAN": {"supercell_vectors_Å": [[6.005, 6.005, -6.005], [6.005, 6.005, 6.005], [6.005, -6.005, -6.005]], "the_16_nearest_atoms_from_the_guest_by_charge_Å": {"+1": [["O", -1.73, -0.41, -0.3], ["O", 0.34, 0.35, 1.75], ["O", -0.31, 1.99, -0.43], ["Al", 1.02, 1.68, 0.72], ["Al", -0.68, -1.74, -0.97], ["O", 0.46, -2.06, 0.34], ["O", 0.48, -0.94, -2.03], ["O", 2.08, 0.89, -0.45], ["Al", -2.15, 1.47, -0.86], ["Al", 0.89, -1.52, 2.18], ["Y", 0.9, 1.51, -2.36], ["Y", 2.39, -1.57, -0.86], ["Y", -2.19, -0.03, 2.21], ["O", -1.51, 1.13, -2.62], ["O", 2.65, -1.18, 1.53], ["O", -2.71, 1.81, 0.94]], "0, not settled": [["O", -1.73, -0.39, -0.32], ["O", 0.34, 0.37, 1.74], ["O", -0.3, 2.0, -0.44], ["O", 0.46, -2.03, 0.32], ["Al", 1.01, 1.71, 0.71], ["Al", -0.69, -1.74, -0.99], ["O", 0.43, -0.94, -2.08], ["O", 2.1, 0.92, -0.41], ["Al", -2.14, 1.48, -0.88], ["Al", 0.9, -1.5, 2.15], ["Y", 0.96, 1.46, -2.37], ["Y", 2.39, -1.48, -0.94], ["Y", -2.19, -0.01, 2.2], ["O", -1.53, 1.13, -2.64], ["O", 2.66, -1.15, 1.54], ["O", -2.7, 1.81, 0.92]]}}}, "notes": {"on all the methods": ["Charges from +1 to −1 were calculated, in a supercell of 80 atoms whose images lie 10.4 Å apart. There, at one mean-value k-point, away from Γ, VASP relaxed 36 defect structures with PBEsol, and then, with r²SCAN, the best at each charge that the defect held. A relaxation stops, often at its first step in the second functional, once it is predicted to gain under 4 meV more in the first or 8 meV in the second (16 after its first step), and that gain is counted. One that runs out of steps may have up to 50 meV left. The size correction (after Kumagai and Oba) uses a static permittivity of 11.2. Of the structures in PBEsol, 24 began from random places, at a charge of +1. An earlier best structure at each such charge was also relaxed further in PBEsol, towards a tolerance of 0.2 meV. Where PBEsol left other forms near the best there, the lowest few were relaxed in r²SCAN too. That stage found no clearly lower state that is counted.", "Only its likeliest places and some random ones were calculated, so a lower one may have been missed.", "A guest that takes a host atom's site, and leaves that atom between the others, can count as this defect too, but the search often misses such forms. The values aren't compared with those of the two as separate defects, which may cost less.", "Only the nearest neighbours are listed, so longer bonds may be left out.", "Every value leaves out spin–orbit coupling, which in r²SCAN hardly changes the host's gap.", "The host was relaxed with its symmetry kept. On a coarser k-mesh that both codes took, VASP's gap with the supercell's PAW files differs from our DFT code's in HSE06 by +0.012 eV (+0.2%).", "DD-RSH-CAM's share of exact exchange comes from the electronic permittivity in r²SCAN, and wasn't made self-consistent. Fitted to the screening in the random-phase approximation on r²SCAN's bands, its inverse range is 1.45 Å⁻¹.", "The search can still miss a lower structure. In 91 settled defects of a random sample, twelve further random starting structures at each charge that they held lowered the least energy at some Fermi level by over 0.1 eV in 11, in r²SCAN's first supercell. The median of those falls was 0.4 eV (17% of the gap), and the largest 1.9 eV. Counting unstable charges too, 27 of 424 states fell by over 0.1 eV. This record's search had one more round than was tested there, and how often that still misses a structure wasn't measured.", "To scale any error here, 0.1 eV is 1.6% of this crystal's gap in HSE06. The tests and other runs of ours that the methods' notes cite mostly used earlier builds of the programs."], "on r²SCAN": ["Aligned by the mean electrostatic potential, HSE06's valence-band top lies 0.83 eV below r²SCAN's, and its conduction-band bottom 0.31 eV above r²SCAN's, whose gap is 5.12 eV with the supercell's settings. Unless it is said below, a deep level stays put while those edges move, so its depth changes by that edge's shift.", "With r²SCAN, VASP also relaxed the states that are stable or nearly so in a larger supercell, of 160 atoms whose images lie 12.0 Å apart, and corrected them likewise. That changed their energies by −0.02 eV at +1 and −0.02 eV at 0 with the electron trapped. The results include those changes, while the structures and the relaxation that follows a capture are the first cell's. Any other charge takes the change of the nearest one that was repeated without a trapped carrier. Counting from the valence-band top, the first cell alone gave (+1/0) at 5.63 eV. Not all of that is settled.", "It isn't known whether the defect can turn negative.", "At a charge of +1, it has 4 O at 1.80 to 2.14 Å and 2 Al at 2.10 Å. At a charge of 0 the defect has the localised electron. It is shared by two Y, which close from 3.74 to 3.56 Å and hold 27% of its orbital each.", "From its element at 0 K, whatever else that would form, it costs 0.60 eV less.", "The following capture's numbers are only for information, and aren't settled, since the energy of one of its two charges isn't. At a charge of 0 the defect can capture a hole from the valence-band top, which frees 5.63 eV. The atoms then move, by 1.8 amu^½ Å in mass-weighted distance, and give 0.84 eV to phonons, so the emission peaks at 4.79 eV. Of that relaxation, 0.38 eV is the correction for the cell's size, mostly for the ions' polarisation beyond it. The motion and its forces are only those within the cell. By the forces that set off that motion, the phonons' mean energy is 63 meV, and so the Huang–Rhys factor is 13. That makes the band 0.54 eV wide at half its height in the cold, and 0.59 eV at 300 K. The two states' parabolas cross 6.8 eV up, which is the classical barrier to capture without light. Any error in HSE06's gap passes into these energies.", "At a charge of 0 the electron is loosely trapped. In our tests such ones came out up to 1.1 eV deeper than in HSE06, so that charge's energy and levels aren't settled.", "These numbers aren't settled, and are only for information. With the Fermi level at the valence-band top, the formation energy came out at 3.08 eV at a charge of 0. A localised carrier's energy is from an orbital of the distorted cell without it, and moves with its band edge from r²SCAN to HSE06. Counted from the valence-band top, the runs put the level (+1/0) at 5.63 eV.", "O₂ is taken as no richer than at 1000 K and 1 bar, and all else is at 0 K. With the Fermi level less than 2.55 eV above the valence-band top its energy is below zero, so it would form until it had pushed the Fermi level back.", "HSE06 often makes so wide a gap too narrow, by a few tenths of an eV or, in the widest, by over 2 eV, so levels may lie further from one edge or both than is given, and one just inside the true gap may be missed. The edges' error also passes into the formation energies of charged states, and of those with a shallow or localised carrier.", "The chemical potentials rest on energies at 0 K in r²SCAN, by our DFT code, of the elements, the host and any competing phases, each relaxed within its symmetry and searched for lower magnetic states in small cells. Those phases were picked from lists of known and predicted crystals by earlier calculations and learned potentials' estimates, so one may have been missed. Unmeasured cells that seem to be only the host with a little of the guest weren't counted."], "on HSE06": ["Our DFT code then relaxed the perfect cell and two of the defect's structures in HSE06, on the same lattice. The perfect cell's atoms moved by up to 0.01 Å, which gained 0.02 eV, and the defect's structures were given the same moves beforehand. The valence-band top and the gap of 6.28 eV are HSE06's by our DFT code for the crystal's own cell, whose atoms were relaxed likewise, but on a k-mesh and with its symmetry kept. That widened the gap by 0.03 eV.", "At each structure's end our DFT code searched for a lower electronic state, with the net spin free. The atoms were held in that search, so it can miss a state that is lower only once they have moved. For the states that count it found none more than 0.03 eV lower.", "With r²SCAN, VASP also relaxed the states that are stable or nearly so in a larger supercell, of 160 atoms whose images lie 12.0 Å apart, and corrected them likewise. That changed their energies by −0.02 eV at +1 and −0.02 eV at 0. HSE06 wasn't run in that cell, and its energies at those charges are given the same changes. Any other charge takes the change of the nearest one that was repeated without a trapped carrier. Where its own electron is spread and not trapped, that state takes the change of the one without it.", "As the Fermi level rises through the gap, the defect's charge goes from +1 to 0. (+1/0) lies 6.04 eV above the valence-band top and 0.25 eV below the conduction-band bottom. No negative state was found to be stable in the gap (but no starting structure put a second electron into the first one's distortion).", "Counting from the valence-band top, the study from r²SCAN's energies, in HSE06's gap of 6.25 eV on r²SCAN's structure, has (+1/0) at 5.63 eV. That study's energy at a charge of 0 isn't plain r²SCAN's, whose self-interaction tends to spread a carrier. The trapped electron's energy is taken from its orbital, as calculated in the same structure without that carrier. Not all of that study's levels are settled.", "At a charge of +1, it has 4 O at 1.80 to 2.14 Å and 2 Al at 2.10 Å. At a charge of 0, with one unpaired electron and 65% of the atoms' spin on three Y, it has 4 O at 1.80 to 2.10 Å and 2 Al at 2.11 Å.", "The defect's own relaxation in HSE06 gained 0.01 eV at +1 and 0.01 eV at 0. With self-interaction taken out, the study in r²SCAN traps an electron 0.63 eV from the conduction-band bottom, at a charge of 0. Methods can differ by half an eV or more on such a carrier, even on one structure.", "At a charge of 0 the defect can capture a hole from the valence-band top, which frees 6.04 eV. The atoms then move, by 2.1 amu^½ Å in mass-weighted distance, and give 1.00 eV to phonons, so the emission peaks at 5.04 eV. Of that relaxation, 0.36 eV is the correction for the cell's size, mostly for the ions' polarisation beyond it. The motion and its forces are only those within the cell. By the forces that set off that motion, the phonons' mean energy is 63 meV, and so the Huang–Rhys factor is 16. That makes the band 0.59 eV wide at half its height in the cold, and 0.64 eV at 300 K. The two states' parabolas cross 6.4 eV up, which is the classical barrier to capture without light. Any error in HSE06's gap passes into these energies. Stiff modes rule the phonons' mean energy, so the Huang–Rhys factor is a lower bound. This hybrid's light, as it's calculated here, wasn't checked against measurement.", "HSE06 often makes so wide a gap too narrow, by a few tenths of an eV or, in the widest, by over 2 eV, so levels may lie further from one edge or both than is given, and one just inside the true gap may be missed."], "on DD-RSH-CAM": ["Our DFT code then relaxed the perfect cell and two of the defect's structures in DD-RSH-CAM, on the same lattice. The perfect cell's atoms moved by up to 0.02 Å, which gained 0.08 eV, and the defect's structures were given the same moves beforehand. The valence-band top and the gap of 8.08 eV are DD-RSH-CAM's by our DFT code for the crystal's own cell, whose atoms were relaxed likewise, but on a k-mesh and with its symmetry kept. That widened the gap by 0.01 eV. DD-RSH-CAM's share of exact exchange falls from 100% at short range to 29% at long range, which is the inverse of the crystal's electronic permittivity, and is half way between at 0.3 Å.", "At each structure's end our DFT code searched for a lower electronic state, with the net spin free. The atoms were held in that search, so it can miss a state that is lower only once they have moved. For the states that count it found none more than 0.03 eV lower.", "With r²SCAN, VASP also relaxed the states that are stable or nearly so in a larger supercell, of 160 atoms whose images lie 12.0 Å apart, and corrected them likewise. That changed their energies by −0.02 eV at +1 and −0.02 eV at 0. DD-RSH-CAM wasn't run in that cell, and its energies at those charges are given the same changes. Any other charge takes the change of the nearest one that was repeated without a trapped carrier. Where its own electron is spread and not trapped, that state takes the change of the one without it.", "As the Fermi level rises through the gap, the defect's charge goes from +1 to 0. (+1/0) lies 7.32 eV above the valence-band top and 0.76 eV below the conduction-band bottom. No negative state was found to be stable in the gap (but no starting structure put a second electron into the first one's distortion).", "Counting from the valence-band top, the study from r²SCAN's energies, in HSE06's gap of 6.3 eV, has (+1/0) at 5.63 eV. That puts (+1/0) 0.63 eV below HSE06's conduction-band bottom. That study's energy at a charge of 0 isn't plain r²SCAN's, whose self-interaction tends to spread a carrier. The trapped electron's energy is taken from its orbital, as calculated in the same structure without that carrier. Not all of that study's levels are settled.", "At a charge of +1, it has 4 O at 1.79 to 2.12 Å and 2 Al at 2.10 Å. At a charge of 0, with one unpaired electron and 66% of the atoms' spin on three Y, it has 4 O at 1.80 to 2.08 Å and 2 Al at 2.10 Å.", "The defect's own relaxation in DD-RSH-CAM gained 0.02 eV at +1 and 0.03 eV at 0. With self-interaction taken out, the study in r²SCAN traps an electron 0.63 eV from the conduction-band bottom, at a charge of 0. Methods can differ by half an eV or more on such a carrier, even on one structure.", "At a charge of 0 the defect can capture a hole from the valence-band top, which frees 7.32 eV. The atoms then move, by 2.2 amu^½ Å in mass-weighted distance, and give 1.08 eV to phonons, so the emission peaks at 6.24 eV. Of that relaxation, 0.37 eV is the correction for the cell's size, mostly for the ions' polarisation beyond it. The motion and its forces are only those within the cell. By the forces that set off that motion, the phonons' mean energy is 65 meV, and so the Huang–Rhys factor is 17. That makes the band 0.62 eV wide at half its height in the cold, and 0.68 eV at 300 K. The two states' parabolas cross 9.0 eV up, which is the classical barrier to capture without light. Any error in DD-RSH-CAM's gap passes into these energies. Stiff modes rule the phonons' mean energy, so the Huang–Rhys factor is a lower bound. This hybrid's light, as it's calculated here, wasn't checked against measurement.", "In our tests on oxides of Zn, Cd or main-group metals, DD-RSH-CAM's gap was usually wider than the measured one, in nine of them by 0.7 eV on average. So this gap may be too wide, and levels may lie nearer one edge or both than is given."]}, "run_times": ["HSE06 single point, with a search for lower states, in our DFT code, 2 runs (80 to 81 atoms): 159 to 690 s each on 8 vCPUs (Intel Xeon).", "HSE06 relaxation, with a search for lower states, in our DFT code, 3 runs (80 to 81 atoms): 240 to 1,351 s each on 8 vCPUs (Intel Xeon).", "HSE06 band edges of the host in our DFT code (80 atoms): 66 s on 16 vCPUs (AMD EPYC).", "HSE06 relaxation of the host's own cell in our DFT code (80 atoms): 94 s on 8 vCPUs (AMD EPYC).", "HSE06 band edges of the host in our DFT code (80 atoms): 434 s on 8 vCPUs (Intel Xeon).", "DD-RSH-CAM single point, with a search for lower states, in our DFT code, 2 runs (80 to 81 atoms): 159 to 565 s each on 8 vCPUs (AMD EPYC, Intel Xeon).", "DD-RSH-CAM relaxation, with a search for lower states, in our DFT code, 3 runs (80 to 81 atoms): 356 to 2,609 s each on 8 vCPUs (AMD EPYC, Intel Xeon).", "DD-RSH-CAM band edges of the host in our DFT code (80 atoms): 80 s on 16 vCPUs (AMD EPYC).", "DD-RSH-CAM relaxation of the host's own cell in our DFT code (80 atoms): 570 s on 8 vCPUs (Intel Xeon).", "DD-RSH-CAM band edges of the host in our DFT code (80 atoms): 540 s on 8 vCPUs (Intel Xeon).", "HSE06 single point of a reference in our DFT code (1 atoms): 10 s on 8 vCPUs (AMD EPYC).", "r²SCAN single point, with a search for lower states, in our DFT code, 3 runs (80 to 81 atoms): 33 to 112 s each on 8 vCPUs (AMD EPYC, Intel Xeon).", "r²SCAN single point of a reference in our DFT code (1 atoms): 3 s on 8 vCPUs (AMD EPYC)."]}